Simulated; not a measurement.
{"formula": "RhPt3B2", "space_group": "C2/m", "property": "plasma frequency and Fermi velocity", "method": {"name": "r²SCAN", "program": "The DFT code and BoltzTraP2 26.3.1", "known_error": "In our tests on 28 metals, its plasma frequencies missed the measured ones by 13% in the median and were mostly too high, most of all in the magnets Fe and FeSn, at 1.7 and 2.6 times the measured."}, "notes": ["BoltzTraP2 interpolated the bands from 2886 irreducible k-points. The sums over the Fermi surface are at 300 K, without spin–orbit coupling. The plasma frequency is Drude's, unscreened. All electrons are taken to have one mean free path λ, which isn't calculated. Correlations that make electrons heavier are left out."], "caution": "The crystal's structure or ground state is in some doubt; see the notes after the results.", "structure": {"cell": {"a": 12.514, "b": 3.336, "c": 8.115, "beta": 115.38}, "sites": [["Rh", "4i", 0.0672, 0, 0.1869], ["Pt", "4i", 0.183, 0, 0.5581], ["Pt", "4i", 0.3049, 0, 0.9275], ["Pt", "4i", 0.4389, 0, 0.3066], ["B", "4i", 0.1136, 0, 0.9], ["B", "4i", 0.3735, 0, 0.6372]], "relaxed_in": "r²SCAN", "starting_structure": "a calculated one from the Alexandria database"}, "values": {"plasma_frequency_eV": 5.43, "rms_fermi_velocity_1e5_m_per_s": 6.48, "resistivity_times_mean_free_path_1e-16_ohm_m2": 12.0, "lowest_plasma_frequency_eV": 4.95, "highest_plasma_frequency_eV": 5.68, "resistivity_times_mean_free_path_along_best_axis_1e-16_ohm_m2": 11.1, "resistivity_times_mean_free_path_along_worst_axis_1e-16_ohm_m2": 13.6}, "ground_state": {"method": "r²SCAN", "program": "dft", "energy_above_hull_meV_per_atom": 31, "magnetic_order": "none"}, "notes_on_the_results": {"notes": ["The plasma frequency is 5.68 eV along b, 5.62 at 2° from [10−1] and 4.95 at 24° from [101], with a root mean square of 5.43. On their own k-mesh, these sums have 0.34 states per eV and atom at the Fermi level.", "The resistivity times λ is 11.1 × 10⁻¹⁶ Ω m² along b, 11.5 at 3° from [10−1] and 13.6 at 24° from [101], with a harmonic mean of 12.0.", "The remaining notes are on the crystal's structure and ground state.", "Started from a learned potential's guess instead, DFT relaxes the crystal into another form, with space group C2/m and 12.93 Å³ per atom, which is 16 meV per atom lower, and which the energy above the hull doesn't count.", "Another structure of this formula, one from OQMD in space group Pm, lies 7 meV per atom below the crystal."]}, "run_times": {"this_property": ["r²SCAN single point with band energies, 9 runs (12 atoms, 288 k-points): from 8 s (bands at 138 k-points) to 51 s (bands at 962 k-points) on 16 vCPUs, summing to 3.2 min.", "BoltzTraP2, band interpolation and Boltzmann transport, 4 runs (12 atoms, 6 bands): from 16 s (138 irreducible k-points) to 1.8 min (2,886 irreducible k-points) on 4 vCPUs (AMD EPYC), summing to 2.8 min.", "Together these used 62 vCPU-minutes."]}}